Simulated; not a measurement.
{"formula": "Ba2Pd4CuGa3", "space_group": "P-4m2", "property": "plasma frequency and Fermi velocity", "method": {"name": "r²SCAN", "program": "The DFT code and BoltzTraP2 26.3.1", "known_error": "In our tests on 28 metals, its plasma frequencies missed the measured ones by 13% in the median and were mostly too high, most of all in the magnets Fe and FeSn, at 1.7 and 2.6 times the measured."}, "notes": ["BoltzTraP2 interpolated the bands from 654 irreducible k-points. The sums over the Fermi surface are at 300 K, without spin–orbit coupling. The plasma frequency is Drude's, unscreened. All electrons are taken to have one mean free path λ, which isn't calculated. Correlations that make electrons heavier are left out."], "structure": {"cell": {"a": 4.501, "c": 10.303}, "sites": [["Ba", "2g", 0, 0.5, 0.2523], ["Pd", "1a", 0, 0, 0], ["Pd", "1b", 0.5, 0.5, 0], ["Pd", "2g", 0, 0.5, 0.6262], ["Cu", "1c", 0.5, 0.5, 0.5], ["Ga", "1d", 0, 0, 0.5], ["Ga", "2g", 0, 0.5, 0.8833]], "relaxed_in": "r²SCAN", "starting_structure": "a calculated one from the Alexandria database"}, "values": {"plasma_frequency_eV": 4.24, "rms_fermi_velocity_1e5_m_per_s": 5.34, "resistivity_times_mean_free_path_1e-16_ohm_m2": 15.7, "lowest_plasma_frequency_eV": 3.05, "highest_plasma_frequency_eV": 4.72, "resistivity_times_mean_free_path_along_best_axis_1e-16_ohm_m2": 12.8, "resistivity_times_mean_free_path_along_worst_axis_1e-16_ohm_m2": 28.3}, "ground_state": {"method": "r²SCAN", "program": "dft", "energy_above_hull_meV_per_atom": 74, "magnetic_order": "none"}, "notes_on_the_results": {"notes": ["The plasma frequency is 4.72 eV in the ab plane and 3.05 along c, with a root mean square of 4.24. On their own k-mesh, these sums have 0.50 states per eV and atom at the Fermi level.", "The resistivity times λ is 12.8 × 10⁻¹⁶ Ω m² in the ab plane and 28.3 along c, with a harmonic mean of 15.7."]}, "run_times": {"this_property": ["r²SCAN single point with band energies (10 atoms, 216 k-points, bands at 50 k-points): 40 s on 4 vCPUs (AMD EPYC).", "r²SCAN single point with band energies, 6 runs (10 atoms, 216 k-points): from 19 s (bands at 105 k-points) to 45 s (bands at 320 k-points) on 16 vCPUs (AMD EPYC), summing to 3.5 min.", "BoltzTraP2, band interpolation and Boltzmann transport, 4 runs (10 atoms, 9 bands): from 6 s (50 irreducible k-points) to 10 s (654 irreducible k-points) on 4 vCPUs (AMD EPYC), summing to 28 s.", "Together these used 61 vCPU-minutes."]}}